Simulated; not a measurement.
{"formula": "RbAg(NO3)2", "space_group": "P2_1/c", "property": "orbital make-up of the electronic states", "method": {"name": "r²SCAN, with Löwdin's projections of the states", "program": "our DFT code", "known_error": "In our tests on 61 crystals, our DFT code and VASP agreed within 0.05 eV on a centre and 1 point on a share nine times in ten, but another choice of orbitals often changes a share by 10 to 60% of itself, and typically moves a centre by 0.1 eV, or by 0.3 for an early metal's d and 0.7 for a metal's p."}, "notes": ["Our DFT code projects the states on free atoms' orbitals, made orthogonal by Löwdin's method, and our own script averages over energy, so counts and shares are approximate.", "A shell's centre is the mean energy of the middle 80% of its filled states, over all its element's atoms, and its marks are the means around their 10% and 90% points. Its count includes its share of the bonds, so a formally empty shell has one too.", "What a shell has below the lowest energy that is counted, as in the 2s bands of N, O and F, is left out, so its count can be short.", "Energies are from the valence-band top, and states are counted down to −12 eV, or −17 for Rb 4p. A shell may have gaps between its marks, so its centre is a mean and needn't be a level. Weight in a distant band can pull a mark far out, and the centre too.", "The shares of the highest filled and the lowest empty state are means over any states that are degenerate with them. Those within 0.3 eV can differ, since a flatter band nearby can outweigh that state.", "The rest of the states lies in shells that aren't named, such as most elements' outer s, or in no orbital, as between the atoms. Most metals' empty p shells aren't projected on, so their neighbours' counts and shares take in part of that weight.", "These states are calculated without spin–orbit coupling, which would split Rb 4p.", "The remaining notes are on the crystal's structure and ground state.", "r²SCAN puts Cu's and Ag's filled d levels too high, so such a compound's gap is typically 0.8 to 1.5 eV too narrow, and can close."], "structure": {"cell": {"a": 8.239, "b": 5.036, "c": 14.102, "beta": 95.58}, "sites": [["Rb", "4e", 0.2358, 0.0475, 0.4385], ["Ag", "4e", 0.3032, 0.5739, 0.2225], ["N", "4e", 0.0639, 0.1318, 0.1687], ["N", "4e", 0.4385, 0.0354, 0.1047], ["O", "4e", 0.0693, 0.519, 0.3516], ["O", "4e", 0.0889, 0.1439, 0.6317], ["O", "4e", 0.1733, 0.0305, 0.225], ["O", "4e", 0.3311, 0.5424, 0.5432], ["O", "4e", 0.4763, 0.225, 0.6124], ["O", "4e", 0.489, 0.132, 0.8382]], "relaxed_in": "r²SCAN", "starting_structure": "a measured one from the Crystallography Open Database"}, "values": {"filled_shells": {"Rb 4p": {"electrons_per_atom": 6.0, "centre_eV": -9.07, "lower_mark_eV": -9.4, "upper_mark_eV": -8.2}, "Ag 4d": {"electrons_per_atom": 9.9, "centre_eV": -1.15, "lower_mark_eV": -2.8, "upper_mark_eV": -0.2}, "N 2p": {"electrons_per_atom": 1.8, "centre_eV": -8.29, "lower_mark_eV": -9.0, "upper_mark_eV": -7.8}, "O 2p": {"electrons_per_atom": 4.5, "centre_eV": -3.79, "lower_mark_eV": -8.9, "upper_mark_eV": -0.9}}, "shares_within_0.3_eV_of_the_valence_band_top_percent": {"O 2p": 50, "Ag 4d": 48, "the rest": 1}, "shares_within_0.3_eV_of_the_conduction_band_bottom_percent": {"O 2p": 46, "N 2p": 34, "Ag 4d": 1, "the rest": 19}, "shares_of_the_highest_filled_state_percent": {"Ag 4d": 51, "O 2p": 48, "the rest": 1}, "shares_of_the_lowest_empty_state_percent": {"O 2p": 42, "N 2p": 33, "Ag 4d": 1, "the rest": 24}}, "ground_state": {"method": "r²SCAN", "program": "our DFT code", "energy_above_hull_meV_per_atom": 0, "magnetic_order": "none"}, "notes_on_the_results": {"notes": ["The highest energy at which Rb 4p holds most of the states is −8.87 eV, with no empty range between that and the next filled states."]}, "run_times": {"this_property": ["Our DFT code, r²SCAN single point with density of states (40 atoms, 45 k-points, 308-point k-mesh for the density of states): 80 s on 16 vCPUs (AMD EPYC)."]}}